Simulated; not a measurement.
{"formula": "Ti3Co4Sn", "space_group": "P4/mmm", "property": "Mössbauer parameters", "of": {"nucleus": "119Sn"}, "method": {"name": "r²SCAN", "program": "dft", "known_error": "In our tests its isomer shifts missed 27 measured ones by 0.12 mm/s on average, and its splittings were typically a quarter off, and too large for tin(II)."}, "notes": ["The parameters are for atoms at rest. Velocities are for the γ ray of 23.87 keV. The splitting has the sign of eQVzz, for the excited level's tabulated quadrupole moment Q of −132 mb (Stone, IAEA, INDC(NDS)-0833, 2021).", "The hyperfine field rests on the calculated magnetic order, leaves out its orbital and dipolar parts, and isn't given as a value. At Sb in Pd₂MnSb it was 15% too large (Phys. Rev. C 13, OSTI 7362589).", "The isomer shift is against CaSnO₃ or SnO₂, from the density at the nucleus by a straight line that is fitted to the measured shifts of 27 sites. How well it ranks similar crystals hasn't been tested.", "Spin–orbit coupling is left out, which can move the gradients at and beside Sn. In our tests it moved some heavy elements' by next to nothing, and Bi's in Bi₂Se₃ by over half.", "The gradients are those of the magnetic state, whose order, uneven filling of the orbitals or slight distortion can give a site a gradient or an asymmetry that the structure's symmetry forbids.", "The remaining notes are on the crystal's structure and ground state.", "r²SCAN puts the magnetic metals Cr, Fe and Co too low in energy beside many of their compounds, so one that has been made can seem unstable, most of all where that element is among its competing phases.", "r²SCAN can give a metal moments that are too large, or that the real one lacks, and can choose the wrong order."], "values": {"sites": {"Sn": {"isomer_shift_mm_per_s": 1.23, "quadrupole_splitting_mm_per_s": -0.17, "Vzz_1e21_V_per_m2": 2.09, "asymmetry": 0, "Vzz_axis": "along c", "contact_hyperfine_field_T": null}}}, "structure": {"cell": {"a": 4.252, "c": 6.058}, "sites": [["Ti", "1a", 0, 0, 0], ["Ti", "1b", 0, 0, 0.5], ["Ti", "1c", 0.5, 0.5, 0], ["Co", "4i", 0, 0.5, 0.2357], ["Sn", "1d", 0.5, 0.5, 0.5]], "relaxed_in": "r²SCAN", "starting_structure": "a calculated one from the Alexandria database"}, "ground_state": {"method": "r²SCAN", "program": "dft", "energy_above_hull_meV_per_atom": 16, "magnetic_order": "ferromagnetic"}, "notes_on_the_results": {"notes": ["At Sn the calculation gives a contact hyperfine field of +26.0 T, counted as positive along the crystal's net spin moment.", "By Löwdin's projections, Sn's valence shell holds 1.38 s and 3.41 p electrons, of which the p orbital along the axis of Vzz holds 1.10 electrons, and the two across it 1.15 each on average. These counts move charge from anions to cations, so they compare only between sites with like neighbours, and to about 0.03 electron. In our tests an imbalance of under 0.2 electron followed the gradient poorly. In a few test crystals an s electron was worth about +3.6 mm/s of shift, and a p electron −0.4."]}, "run_times": {"this_property": ["r²SCAN single point with electric field gradients, 2 runs (8 atoms, spin-polarised): 38 s (1,694 k-points) and 69 s (3,528 k-points) on 16 vCPUs (AMD EPYC).", "r²SCAN single point (8 atoms, 768 k-points, spin-polarised): 72 s on 4 vCPUs (AMD EPYC).", "Together these used 33 vCPU-minutes."]}}